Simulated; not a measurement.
{"formula": "FeTiO3", "space_group": "P1", "property": "orbital make-up of the electronic states", "method": {"name": "r²SCAN+U (U = 2.5 eV on Fe and 1.4 eV on Ti), with Löwdin's projections of the states", "program": "our DFT code", "known_error": "In our tests on eleven compounds of Cr to Ni, VASP's U, which acts on other orbitals than our DFT code's, gave the d states 1 to 9 points more of the valence edge, in one made the lowest empty state another band's, and moved the d states' centre up by up to 0.4 eV and the anion's p down by up to 0.6 in the five where those were compared, while another choice of orbitals often changes a share by 10 to 60% of itself."}, "notes": ["Our DFT code projects the states on free atoms' orbitals, made orthogonal by Löwdin's method, and our own script averages over energy, so counts and shares are approximate.", "A shell's centre is the mean energy of the middle 80% of its filled states, over all its element's atoms, and its marks are the means around their 10% and 90% points. Its count includes its share of the bonds, so a formally empty shell has one too.", "What a shell has below the lowest energy that is counted, as in the 2s bands of N, O and F, is left out, so its count can be short.", "Energies are from the valence-band top, and states are counted down to −12 eV. A shell may have gaps between its marks, so its centre is a mean and needn't be a level. Weight in a distant band can pull a mark far out, and the centre too.", "The U lowers the filled states of the shell that it acts on and raises the empty ones, so these figures depend on its size.", "The shares of the highest filled and the lowest empty state are means over any states that are degenerate with them. Those within 0.3 eV can differ, since a flatter band nearby can outweigh that state.", "The rest of the states lies in shells that aren't named, such as most elements' outer s, or in no orbital, as between the atoms. Most metals' empty p shells aren't projected on, so their neighbours' counts and shares take in part of that weight.", "The remaining notes are on the crystal's structure and ground state.", "The crystal's structure is within 0.1 Å of space group P-1.", "In our tests on oxides, the gap in r²SCAN with a U missed measured ones by 0.5 eV on average, and was about as often too wide as too narrow.", "r²SCAN+U can choose the wrong magnetic order, or give one to a crystal that really has none.", "With a U, an order of the d orbitals can distort a crystal far more than it really does."], "caution": "The crystal's structure or ground state is in some doubt; see the notes after the results.", "values": {"filled_shells": {"Fe 3d": {"electrons_per_atom": 6.1, "centre_eV": -3.47, "lower_mark_eV": -6.1, "upper_mark_eV": -0.3}, "Ti 3d": {"electrons_per_atom": 1.9, "centre_eV": -4.67, "lower_mark_eV": -6.4, "upper_mark_eV": -2.1}, "O 2p": {"electrons_per_atom": 5.0, "centre_eV": -4.14, "lower_mark_eV": -6.2, "upper_mark_eV": -2.1}}, "shares_within_0.3_eV_of_the_valence_band_top_percent": {"Fe 3d": 88, "O 2p": 8, "Ti 3d": 3, "the rest": 1}, "shares_within_0.3_eV_of_the_conduction_band_bottom_percent": {"Ti 3d": 77, "O 2p": 10, "Fe 3d": 8, "the rest": 4}, "shares_of_the_highest_filled_state_percent": {"Fe 3d": 89, "O 2p": 8, "Ti 3d": 2, "the rest": 1}, "shares_of_the_lowest_empty_state_percent": {"Ti 3d": 78, "O 2p": 8, "Fe 3d": 8, "the rest": 5}}, "structure": {"cell": {"a": 5.078, "b": 5.108, "c": 5.515, "alpha": 63.23, "beta": 89.99, "gamma": 60.24}, "sites": [["Fe", "1a", 0, 0, 0], ["Fe", "1a", 0.2948, 0.4211, 0.8707], ["Ti", "1a", 0.5012, 0.002, 0.497], ["Ti", "1a", 0.791, 0.4189, 0.3739], ["O", "1a", 0.0817, 0.2237, 0.1917], ["O", "1a", 0.2027, 0.1983, 0.6662], ["O", "1a", 0.426, 0.4856, 0.2057], ["O", "1a", 0.585, 0.5438, 0.6675], ["O", "1a", 0.6947, 0.8758, 0.2057], ["O", "1a", 0.8633, 0.9314, 0.6752]], "relaxed_in": "r²SCAN+U (U = 2.5 eV on Fe and 1.4 eV on Ti)", "starting_structure": "a measured one from the Crystallography Open Database"}, "ground_state": {"method": "r²SCAN+U", "program": "our DFT code", "energy_above_hull_meV_per_atom": 0, "magnetic_order": "antiferromagnetic"}, "notes_on_the_results": {"notes": ["The remaining notes are on the crystal's structure and ground state.", "The crystal's relaxation began in space group R-3 with 10 atoms in the primitive cell, and didn't keep that symmetry.", "The electrons with a U may settle in several states, and this is the lowest that a search found in this cell."]}, "run_times": {"this_property": ["Our DFT code, r²SCAN+U single point with density of states (20 atoms, 108 k-points, 1,008-point k-mesh for the density of states, spin-polarised): 3.1 min on 16 vCPUs (AMD EPYC)."]}}